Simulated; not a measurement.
{"material": "HfO2 with Sc on 3.12% of the cation sites and P on 3.12% of the cation sites, stress-free", "series": ["HfO2 with 1 Sc on cation sites and 1 X on cation sites, in a cell of 32 formula units, stress-free: the element X changes", "Fluorite oxides with 1 Sc on cation sites and 1 P on cation sites, in a cell of 32 formula units, stress-free: the host changes", "HfO2 with 1 X on cation sites and 1 P on cation sites, in a cell of 32 formula units, stress-free: the element X changes", "HfO2 with n Sc on cation sites and n P on cation sites, in a cell of 32 formula units, stress-free: the number n changes"], "method": "Plane-wave PAW DFT in our DFT code, with static nuclei, in a neutral periodic cell of 32 formula units, Hf30ScPO64. Structures were searched with the learned potential PET-MAD, which also proposed the steps, and relaxed on r²SCAN+rVV10's forces at the k-point (¼, ¼, ¼). Values in r²SCAN, PBEsol and LDA are each relaxed again in that functional, on its own lattice, and HSE06's are single points on the r²SCAN+rVV10 structures. Energies, gaps and charges are taken on four k-points that include Γ, after a search for lower electronic states, which also tries spin in the main method, and in the others if the gap is narrow. A gap is between the last filled and the first empty level there, a defect's included. The smooth cutoff is centred at 570 eV, or 510 eV in HSE06. The cell's edges are free and its angles held, but for the monoclinic phase's own. The polar phase's long axis is a, its polar and spacer layers alternate along b, and its polar axis is c. Space groups are those of the pure oxides. Each phase was tested for a plateau by relaxing its atoms further, towards 0.001 eV/Å, and then its cell if they moved, and any fall of over 0.5 meV per formula unit was kept. The cations are in one fixed quasi-random arrangement. Coordinations are Hoppe's effective ones, with their weighted bond lengths. The search for the tetragonal phase leans against forms in which Hf and Zr lose their eighth bond, and of two searches for a sevenfold phase, one that keeps it whole is preferred to one that half collapses. Two cells' levels are lined up by the mean electrostatic potential at their O atoms. There is no vibrational, surface or interface energy.", "known_errors": ["The checks against measurements give mean differences, for r²SCAN+rVV10 unless another method is named. Our marks were set beforehand. A value's is in brackets, and changes between compositions or stresses have to be within 50% of their size, with 80% going the right way.", "The polar phase's lattice constants, against measured ones of HfO2 with Ce, Y or Zr and of ZrO2: 0.6% off on 16 values (mark 1%). This met our marks.", "The HSE06 gap, against a film of Hf0.5Zr0.5O2: 6% too high on 1 value (mark 10%). This met our marks.", "The tetragonal phase's energy over the monoclinic's at 0 K, against the heats of that change in hot HfO2 and ZrO2: 28% too high on 2 values (mark 30%); the change is 98% off. This missed our marks.", "Whether the dopants with which one lab found a high remanent polarisation (Y, La, Sr, Ba, Nd, Sm and Er) favour polar over monoclinic HfO2, at 6.25%, more than those with a low one (Al, Ga, In, Mg, Co and Ni): 42 of 42 pairs go the right way. This met our marks. The order within either group wasn't tested.", "Which way HfO2's phases move with more Y, Sr, Ba, Mg or Ce, against experiment: 5 of 6 go the right way. This met our marks. The wrong one is Mg's.", "Other dopants weren't checked, nor the effects of vacancies or strain.", "VASP's r²SCAN+rVV10 differs by 6% on 23 energies (of 36 meV per formula unit on average).", "In undoped crystals, on 33 energies (of 47 meV per formula unit on average), the differences from the RPA are 6% for r²SCAN+rVV10, 33% for r²SCAN, 13% for PBEsol, 35% for LDA and 50% for HSE06.", "A doped cell's stress-free phases are searched twice, the second time harder. So a lower form may remain.", "Another quasi-random arrangement of the dopants changed 84 energies between phases by 24% on average, and 28 meV per formula unit at most."], "doubts": ["Some of these results are doubtful; see the notes after them."], "energy_over_the_polar_phase_meV_per_formula_unit": {"monoclinic (P2₁/c)": {"r²SCAN+rVV10": -41.9, "r²SCAN": -61.3, "PBEsol": -59.4, "LDA": -46.3, "HSE06": -73.2, "methods_agree_on_the_sign": "yes"}, "antipolar orthorhombic (Pbca)": {"r²SCAN+rVV10": -5.3, "r²SCAN": -2.5, "PBEsol": -4.2, "LDA": -5.1, "HSE06": -0.6, "methods_agree_on_the_sign": "too close to tell"}, "tetragonal (P4₂/nmc)": {"r²SCAN+rVV10": -2.5, "r²SCAN": 0.2, "PBEsol": -2.4, "LDA": -12.6, "HSE06": -4.3, "methods_agree_on_the_sign": "too close to tell"}, "non-polar orthorhombic (Pbcn)": {"r²SCAN+rVV10": 58.9, "r²SCAN": 19.9, "PBEsol": 55.8, "HSE06": 0.2, "methods_agree_on_the_sign": "too close to tell among these, but there is no value in LDA"}}, "lowest_of_these": {"r²SCAN+rVV10": "monoclinic", "r²SCAN": "monoclinic", "PBEsol": "monoclinic", "LDA": "monoclinic", "HSE06": "monoclinic"}, "r²SCAN+rVV10_over_the_polar_phase_in_two_other_quasi_random_arrangements_searched_once_meV_per_formula_unit": [{"monoclinic": -48.8, "antipolar": 4.4, "tetragonal": -5.2, "Pbcn": 46.4}, {"monoclinic": -30.3, "antipolar": -2.2, "tetragonal": -3.3, "Pbcn": 62.2}], "changes": {"from": "HfO2, stress-free", "the monoclinic (P2₁/c) phase's energy over the polar phase's, in meV per formula unit": {"r²SCAN+rVV10": 2.3, "r²SCAN": 0.4, "PBEsol": 1.4, "LDA": 3.3, "HSE06": -3.9, "methods_agree_on_the_sign": "no"}, "the antipolar orthorhombic (Pbca) phase's energy over the polar phase's, in meV per formula unit": {"r²SCAN+rVV10": 14.5, "r²SCAN": 13.5, "PBEsol": 12.5, "LDA": 13.5, "HSE06": 12.8, "methods_agree_on_the_sign": "yes"}, "the tetragonal (P4₂/nmc) phase's energy over the polar phase's, in meV per formula unit": {"r²SCAN+rVV10": -83.8, "r²SCAN": -82.5, "PBEsol": -77.7, "LDA": -80.9, "HSE06": -81.5, "methods_agree_on_the_sign": "yes"}, "the non-polar orthorhombic (Pbcn) phase's energy over the polar phase's, in meV per formula unit": {"r²SCAN+rVV10": -7.0, "r²SCAN": -0.5, "PBEsol": -6.8, "HSE06": 4.3, "methods_agree_on_the_sign": "no among these, but there is no value in LDA"}, "the polar phase's gap, in eV": {"r²SCAN+rVV10": -0.24, "r²SCAN": -0.22, "PBEsol": -0.22, "LDA": -0.26, "HSE06": -0.24, "methods_agree_on_the_sign": "yes"}, "the polar phase's last filled and first empty levels, in eV": {"HSE06": [0.16, -0.08]}}, "phases": {"polar orthorhombic (Pca2₁)": {"search": "PET-MAD relaxed 51 starts, of which 51 kept this phase, and r²SCAN+rVV10 refined 2.", "r²SCAN+rVV10": {"a_b_c_A": [5.238, 5.017, 5.051], "volume_per_cation_site_A3": 33.18, "by_element": {"Sc": {"coordination": 6.5, "bond_A": 2.159, "bader_charge_e": 2.13}, "Hf": {"coordination": 6.6, "bond_A": 2.124, "bader_charge_e": 2.73}, "P": {"coordination": 4.0, "bond_A": 1.57, "bader_charge_e": 3.83}, "O": {"coordination": 3.2, "bond_A": 2.088, "bader_charge_e": -1.37}}, "mean_anion_shifts_from_fluorite_A": {"tetragonal_along_a": 0.359, "polar_along_c": 0.258, "antipolar_along_c": 0.297}, "rms_shift_from_the_pure_phase_A": 0.17}, "r²SCAN": {"a_b_c_A": [5.256, 5.03, 5.067]}, "PBEsol": {"a_b_c_A": [5.235, 5.017, 5.049]}, "LDA": {"a_b_c_A": [5.186, 4.975, 5.004]}, "gap_eV": {"r²SCAN+rVV10": 4.74, "r²SCAN": 4.76, "PBEsol": 4.16, "LDA": 4.11, "HSE06": 5.9}}, "monoclinic (P2₁/c)": {"search": "PET-MAD relaxed 75 starts, of which 75 kept this phase, and r²SCAN+rVV10 refined 4.", "r²SCAN+rVV10": {"a_b_c_A": [5.323, 5.105, 5.15], "angles_deg": [90.0, 90.0, 99.1], "volume_per_cation_site_A3": 34.54, "by_element": {"Sc": {"coordination": 6.4, "bond_A": 2.145, "bader_charge_e": 2.13}, "Hf": {"coordination": 6.5, "bond_A": 2.118, "bader_charge_e": 2.72}, "P": {"coordination": 4.0, "bond_A": 1.555, "bader_charge_e": 3.86}, "O": {"coordination": 3.2, "bond_A": 2.084, "bader_charge_e": -1.37}}}, "r²SCAN": {"a_b_c_A": [5.338, 5.12, 5.161], "angles_deg": [90.0, 90.0, 99.2]}, "PBEsol": {"a_b_c_A": [5.314, 5.104, 5.159], "angles_deg": [90.0, 90.0, 99.4]}, "LDA": {"a_b_c_A": [5.26, 5.056, 5.121], "angles_deg": [90.0, 90.0, 99.4]}, "gap_eV": {"r²SCAN+rVV10": 4.63, "r²SCAN": 4.66, "PBEsol": 4.03, "LDA": 3.96, "HSE06": 5.76}, "last_filled_and_first_empty_levels'_shifts_from_the_polar_phase_eV": {"HSE06": [0.04, -0.11]}}, "antipolar orthorhombic (Pbca)": {"search": "PET-MAD relaxed 51 starts, of which 51 kept this phase, and r²SCAN+rVV10 refined 2.", "r²SCAN+rVV10": {"a_b_c_A": [5.229, 4.988, 5.063], "volume_per_cation_site_A3": 33.01, "by_element": {"Sc": {"coordination": 6.8, "bond_A": 2.16, "bader_charge_e": 2.13}, "Hf": {"coordination": 6.7, "bond_A": 2.128, "bader_charge_e": 2.73}, "P": {"coordination": 4.0, "bond_A": 1.562, "bader_charge_e": 3.82}, "O": {"coordination": 3.3, "bond_A": 2.091, "bader_charge_e": -1.37}}}, "r²SCAN": {"a_b_c_A": [5.241, 5.004, 5.078]}, "PBEsol": {"a_b_c_A": [5.227, 4.988, 5.061]}, "LDA": {"a_b_c_A": [5.183, 4.944, 5.015]}, "gap_eV": {"r²SCAN+rVV10": 4.57, "r²SCAN": 4.6, "PBEsol": 4.01, "LDA": 3.94, "HSE06": 5.75}, "last_filled_and_first_empty_levels'_shifts_from_the_polar_phase_eV": {"HSE06": [-0.01, -0.16]}}, "tetragonal (P4₂/nmc)": {"search": "PET-MAD relaxed 51 starts, of which 51 kept this phase, and r²SCAN+rVV10 refined 5.", "r²SCAN+rVV10": {"a_b_c_A": [5.171, 5.049, 5.047], "volume_per_cation_site_A3": 32.94, "by_element": {"Sc": {"coordination": 6.5, "bond_A": 2.166, "bader_charge_e": 2.14}, "Hf": {"coordination": 6.5, "bond_A": 2.128, "bader_charge_e": 2.74}, "P": {"coordination": 4.0, "bond_A": 1.563, "bader_charge_e": 3.87}, "O": {"coordination": 3.2, "bond_A": 2.093, "bader_charge_e": -1.38}}, "rms_shift_from_the_pure_phase_A": 0.22, "share_of_Hf_and_Zr_with_eight_bonds_of_those_that_vacancies_allow": 0.8}, "r²SCAN": {"a_b_c_A": [5.196, 5.062, 5.059]}, "PBEsol": {"a_b_c_A": [5.164, 5.049, 5.046]}, "LDA": {"a_b_c_A": [5.085, 5.005, 5.004]}, "gap_eV": {"r²SCAN+rVV10": 5.07, "r²SCAN": 5.08, "PBEsol": 4.48, "LDA": 4.41, "HSE06": 6.27}, "last_filled_and_first_empty_levels'_shifts_from_the_polar_phase_eV": {"HSE06": [-0.22, 0.15]}}, "non-polar orthorhombic (Pbcn)": {"search": "PET-MAD relaxed 59 starts, of which 59 kept this phase, and r²SCAN+rVV10 refined 5.", "r²SCAN+rVV10": {"a_b_c_A": [5.695, 4.906, 5.156], "volume_per_cation_site_A3": 36.01, "by_element": {"Sc": {"coordination": 5.9, "bond_A": 2.1, "bader_charge_e": 2.14}, "Hf": {"coordination": 5.7, "bond_A": 2.076, "bader_charge_e": 2.73}, "P": {"coordination": 4.0, "bond_A": 1.582, "bader_charge_e": 3.83}, "O": {"coordination": 2.8, "bond_A": 2.042, "bader_charge_e": -1.38}}}, "r²SCAN": {"a_b_c_A": [5.749, 4.896, 5.184]}, "PBEsol": {"a_b_c_A": [5.708, 4.902, 5.157]}, "gap_eV": {"r²SCAN+rVV10": 5.1, "r²SCAN": 5.01, "PBEsol": 4.46, "HSE06": 6.23}, "last_filled_and_first_empty_levels'_shifts_from_the_polar_phase_eV": {"HSE06": [-0.35, -0.02]}}}, "r²SCAN+rVV10_structure_of_the_polar_phase": {"cell_A": [[10.476, 0.0, 0.0], [0.0, 10.034, 0.0], [0.0, 0.0, 10.102]], "fractional_positions": {"Sc": "0.0159 0.0108 0.0023", "Hf": "0.0176 0.0100 0.4989; 0.9821 0.2402 0.2519; 0.9866 0.2429 0.7540; 0.0229 0.5246 0.0025; 0.0064 0.5158 0.5027; 0.9842 0.7476 0.2475; 0.9837 0.7477 0.7519; 0.2304 0.0145 0.2459; 0.2340 0.0024 0.7536; 0.2621 0.2434 0.9930; 0.2712 0.2281 0.5064; 0.2332 0.5088 0.7453; 0.2660 0.7425 0.9976; 0.2540 0.7375 0.4885; 0.5132 0.0120 0.9971; 0.5142 0.0002 0.4950; 0.4912 0.2434 0.2533; 0.4843 0.2404 0.7508; 0.5181 0.5135 0.9935; 0.5233 0.4983 0.5055; 0.4833 0.7457 0.2378; 0.4800 0.7412 0.7400; 0.7356 0.0122 0.2441; 0.7345 0.0123 0.7513; 0.7718 0.2463 0.0001; 0.7690 0.2409 0.5023; 0.7319 0.5133 0.2475; 0.7376 0.5119 0.7527; 0.7683 0.7470 0.9972; 0.7629 0.7478 0.5015", "P": "0.2304 0.4569 0.2882", "O": "0.1334 0.1638 0.1287; 0.1198 0.1510 0.3784; 0.1360 0.1423 0.6283; 0.1213 0.1512 0.8751; 0.0985 0.4418 0.2120; 0.1892 0.4068 0.4300; 0.0679 0.4092 0.6757; 0.1859 0.4181 0.9349; 0.1187 0.6760 0.1125; 0.0951 0.6555 0.3872; 0.1334 0.6436 0.6249; 0.1189 0.6456 0.8683; 0.0623 0.9259 0.1914; 0.1835 0.9142 0.4283; 0.0668 0.9108 0.6767; 0.1828 0.9127 0.9285; 0.3832 0.1235 0.1240; 0.3694 0.1003 0.3745; 0.3860 0.1014 0.6251; 0.3662 0.1092 0.8734; 0.3127 0.3561 0.2093; 0.4358 0.3343 0.4369; 0.3176 0.3378 0.6809; 0.4321 0.3431 0.9316; 0.3991 0.6275 0.1013; 0.3132 0.5809 0.3270; 0.3793 0.6022 0.6011; 0.3688 0.6066 0.8591; 0.3184 0.8529 0.1709; 0.4266 0.8263 0.4221; 0.3139 0.8374 0.6697; 0.4317 0.8494 0.9134; 0.6357 0.1498 0.1247; 0.6177 0.1424 0.3748; 0.6334 0.1441 0.6235; 0.6151 0.1474 0.8750; 0.5662 0.4108 0.1758; 0.6855 0.4049 0.4266; 0.5696 0.4106 0.6845; 0.6880 0.4144 0.9299; 0.6393 0.6482 0.1228; 0.5969 0.6342 0.3698; 0.6342 0.6417 0.6220; 0.6183 0.6508 0.8703; 0.5658 0.9141 0.1740; 0.6768 0.9061 0.4193; 0.5690 0.9071 0.6712; 0.6818 0.9154 0.9295; 0.8818 0.1109 0.1252; 0.8688 0.1100 0.3721; 0.8857 0.1073 0.6244; 0.8640 0.1147 0.8722; 0.8288 0.3494 0.1793; 0.9358 0.3434 0.4288; 0.8187 0.3437 0.6792; 0.9407 0.3465 0.9357; 0.8834 0.6055 0.1278; 0.8537 0.6115 0.3776; 0.8828 0.6101 0.6273; 0.8707 0.6074 0.8769; 0.8160 0.8439 0.1758; 0.9258 0.8485 0.4322; 0.8145 0.8427 0.6799; 0.9317 0.8448 0.9256"}}, "notes_on_the_results": {"doubts": ["In LDA, the Pbcn phase relaxed to a structure nearer to the tetragonal phase. It ended 0.19 Å rms from the pure tetragonal phase, with 0 atoms over 0.7 Å from its sites, and 8% of the way to the antipolar phase."]}, "run_times": ["one phase's search with PET-MAD, and its r²SCAN+rVV10 relaxations in our DFT code, 20 runs (96 atoms): 141 to 872 s each on 8 vCPUs (AMD EPYC, AMD EPYC 9755, Intel Xeon).", "tighter r²SCAN+rVV10 relaxations of the phases in our DFT code, 15 runs (96 atoms): 65 to 123 s each on 8 vCPUs (AMD EPYC 9755).", "r²SCAN+rVV10 single points in our DFT code, with a search for lower electronic states and Bader charges (96 atoms): 2,396 s on 8 vCPUs (AMD EPYC 9755).", "the phases, bands and saddle relaxed again in r²SCAN, in our DFT code, with steps from PET-MAD (96 atoms): 3,844 s on 8 vCPUs (AMD EPYC 9755).", "tighter r²SCAN relaxations of the phases in our DFT code (96 atoms): 513 s on 8 vCPUs (AMD EPYC 9755).", "r²SCAN single points in our DFT code, with a search for lower electronic states (96 atoms): 1,543 s on 8 vCPUs (AMD EPYC 9755).", "the phases, bands and saddle relaxed again in PBEsol, in our DFT code, with steps from PET-MAD (96 atoms): 2,254 s on 8 vCPUs (AMD EPYC 9755).", "tighter PBEsol relaxations of the phases in our DFT code (96 atoms): 364 s on 8 vCPUs (Intel Xeon 6975P-C).", "PBEsol single points in our DFT code, with a search for lower electronic states (96 atoms): 301 s on 8 vCPUs (AMD EPYC 9755).", "the phases, bands and saddle relaxed again in LDA, in our DFT code, with steps from PET-MAD (96 atoms): 3,424 s on 8 vCPUs (AMD EPYC 9755).", "tighter LDA relaxations of the phases in our DFT code (96 atoms): 178 s on 8 vCPUs (AMD EPYC 9755).", "LDA single points in our DFT code, with a search for lower electronic states (96 atoms): 186 s on 8 vCPUs (AMD EPYC 9755).", "HSE06 single points in our DFT code, with a search for lower electronic states, 2 runs (96 atoms): 86 to 87 s each on one H100.", "r²SCAN+rVV10 single points in our DFT code, with a search for lower electronic states, 3 runs (96 atoms): 284 to 495 s each on 8 vCPUs (AMD EPYC 9755, Intel Xeon 6975P-C)."]}